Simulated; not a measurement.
{"formula": "Hf2TaRh5", "space_group": "Pbam", "property": "electric field gradients and quadrupole couplings", "method": {"name": "r²SCAN", "program": "dft", "known_error": "In our tests on 74 crystals, 83 quadrupole couplings of various elements lay typically 10% from the measured ones, and within 25% four times in five, though small ones can be far off."}, "notes": ["The gradients are for atoms at rest. Vzz is the tensor's principal value of largest size. A coupling is the size of eQVzz/h, for the isotope's tabulated quadrupole moment Q (Stone, IAEA, INDC(NDS)-0833, 2021). A site's number counts its element's sites in the structure's order.", "Spin–orbit coupling is left out, which can move the gradients at and beside Hf and Ta. In our tests it moved some heavy elements' by next to nothing, and Bi's in Bi₂Se₃ by over half."], "caution": "Some of these results are doubtful; see the notes after them.", "structure": {"cell": {"a": 5.542, "b": 10.814, "c": 4.236}, "sites": [["Hf", "4g", 0.1616, 0.3544, 0], ["Ta", "2b", 0, 0, 0.5], ["Rh", "2d", 0, 0.5, 0.5], ["Rh", "4g", 0.1815, 0.1036, 0], ["Rh", "4h", 0.093, 0.7619, 0.5]], "relaxed_in": "r²SCAN", "starting_structure": "a guess, made by putting other elements into another crystal's structure, and relaxing or resizing it with learned potentials"}, "values": {"sites": {"Hf": {"Vzz_1e21_V_per_m2": -3.24, "asymmetry": 0.28, "Vzz_axis": "at 39° to its shortest bond (to Rh)", "isotope": "177Hf", "quadrupole_coupling_size_MHz": 264, "highest_NQR_line_MHz": 56.1}, "Ta": {"Vzz_1e21_V_per_m2": 14.9, "asymmetry": 0.43, "isotope": "181Ta", "quadrupole_coupling_size_MHz": 1141, "highest_NQR_line_MHz": 240}, "Rh1": {"Vzz_1e21_V_per_m2": -7.26, "asymmetry": 0.28}, "Rh2": {"Vzz_1e21_V_per_m2": 2.4, "asymmetry": 0.2}, "Rh3": {"Vzz_1e21_V_per_m2": -7.35, "asymmetry": 0.31}}}, "ground_state": {"method": "r²SCAN", "program": "dft", "energy_above_hull_meV_per_atom": 0, "magnetic_order": "none"}, "notes_on_the_results": {"notes": ["At Hf, a coarser mesh of k-points changes the gradient by 8%.", "At Ta, Rh1, Rh2 and Rh3, a coarser mesh of k-points may change the gradient by up to a quarter, or by 0.04 × 10²¹ V/m² where it is small."]}, "run_times": {"this_property": ["r²SCAN single point with electric field gradients, 2 runs (16 atoms): 30 s (378 k-points) and 56 s (780 k-points) on 16 vCPUs (Intel Xeon)."]}}